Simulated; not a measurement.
{"formula": "ScPd2Sn2", "space_group": "Pmmn", "property": "orbital make-up of the electronic states", "method": {"name": "r²SCAN, with Löwdin's projections of the states", "program": "our DFT code", "known_error": "In our tests on 61 crystals, our DFT code and VASP agreed within 0.05 eV on a centre and 1 point on a share nine times in ten, but another choice of orbitals often changes a share by 10 to 60% of itself, and typically moves a centre by 0.1 eV, or by 0.3 for an early metal's d and 0.7 for a metal's p."}, "notes": ["Our DFT code projects the states on free atoms' orbitals, made orthogonal by Löwdin's method, and our own script averages over energy, so counts and shares are approximate.", "A shell's centre is the mean energy of the middle 80% of its filled states, over all its element's atoms, and its marks are the means around their 10% and 90% points. Its count includes its share of the bonds, so a formally empty shell has one too.", "Energies are from the Fermi level, and states are counted down to −12 eV, or −17 for Sc 3d, Sn 5s and Sn 5p. A shell may have gaps between its marks, so its centre is a mean and needn't be a level. Weight in a distant band can pull a mark far out, and the centre too.", "Densities of states are of both spins, and are converged to about 5%, except beside narrow peaks and in dips. Those at the Fermi level are averaged over about 0.1 eV, so beside a steep edge they take in its tail.", "The rest of the states lies in shells that aren't named, such as most elements' outer s, or in no orbital, as between the atoms. Most metals' empty p shells aren't projected on, so their neighbours' counts and shares take in part of that weight.", "The d shell of Sc is wide enough to take in part of the neighbours' states, so its weight in the filled states and at the Fermi level can be too high.", "These states are calculated without spin–orbit coupling, which would split Sn 5p."], "structure": {"origin_choice": 2, "cell": {"a": 4.6, "b": 4.686, "c": 9.406}, "sites": [["Sc", "2a", 0.25, 0.25, 0.1736], ["Pd", "2b", 0.25, 0.75, 0.3307], ["Pd", "2b", 0.25, 0.75, 0.9914], ["Sn", "2a", 0.25, 0.25, 0.5023], ["Sn", "2a", 0.25, 0.25, 0.8334]], "relaxed_in": "r²SCAN", "starting_structure": "a calculated one from the Alexandria database"}, "values": {"filled_shells": {"Sc 3d": {"electrons_per_atom": 1.7, "centre_eV": -2.49, "lower_mark_eV": -5.8, "upper_mark_eV": -0.4}, "Pd 4d": {"electrons_per_atom": 9.3, "centre_eV": -3.78, "lower_mark_eV": -5.0, "upper_mark_eV": -2.4}, "Sn 5s": {"electrons_per_atom": 1.4, "centre_eV": -7.76, "lower_mark_eV": -9.8, "upper_mark_eV": -2.2}, "Sn 5p": {"electrons_per_atom": 2.8, "centre_eV": -3.34, "lower_mark_eV": -6.5, "upper_mark_eV": -0.8}}, "states_at_the_fermi_level_per_eV_per_atom": 0.33, "mean_states_per_eV_per_atom_in_ranges_from_the_fermi_level": {"−1.5 to 0 eV": 0.45, "−0.3 to 0 eV": 0.29, "0 to 0.3 eV": 0.33, "0 to 1.5 eV": 0.5}, "shares_at_the_fermi_level_percent": {"Sn 5p": 36, "Sc 3d": 31, "Pd 4d": 17, "Sn 5s": 8, "the rest": 8}, "states_at_the_fermi_level_per_eV_per_atom_of_its_element": {"Sc 3d": 0.51, "Pd 4d": 0.14, "Sn 5s": 0.064, "Sn 5p": 0.29}}, "ground_state": {"method": "r²SCAN", "program": "our DFT code", "energy_above_hull_meV_per_atom": 12, "magnetic_order": "none"}, "notes_on_the_results": {"notes": ["Within 1.5 eV of the Fermi level the density of states, per eV and atom and averaged over about 0.1 eV, is highest (0.74) at the upper end of that range. Within 1.5 eV of the Fermi level it is lowest (0.27) at −0.25 eV."]}, "run_times": {"this_property": ["Our DFT code, r²SCAN single point with density of states (10 atoms, 256 k-points, 1,372-point k-mesh for the density of states): 42 s on 16 vCPUs (AMD EPYC)."]}}